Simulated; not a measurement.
{"material": "amorphous Si₁O₁.₂₂N₀.₅₂ on monolayer WS₂", "family": "amorphous insulators on monolayer channels", "design": {"channel": "WS2", "host": "Si", "guest": null, "share": 0.2, "nitrogen": 0.3}, "what": "band alignment of amorphous Si₁O₁.₂₂N₀.₅₂ and monolayer WS₂, as the mean of 3 stacks", "method": "A stack is periodic, with one perfect trigonal prismatic sheet of 12 formula units between the two faces of a film of the insulator. The film was melted and quenched alone by the learned potential PET-MAD, with every mass set to 25 u, and four hydrogens on each face, which extra anions balance (two H₂O in an oxide). Restraints kept it within 21 Å, the anions apart, and each hydrogen on an anion near its face. That potential, with D3's dispersion, laid the sheet on the film and set the stack's height. Then r²SCAN+rVV10 relaxed its atoms for up to about eight steps at Γ, and r²SCAN at one other k-point lined up the sheet and the film's middle by the potentials at their atoms. The insulator's edges are medians over 6 cells of the glass alone, which PET-MAD quenched and r²SCAN relaxed. They are from PBE0 with 1/ε∞ of exact exchange, in one snapshot of PET-MAD's zero-point and 300 K vibrations. The sheet is cut from the 2H crystal, as r²SCAN+rVV10 relaxes that. Its edges are the free sheet's in HSE06, each moved as spin–orbit coupling moves r²SCAN's. The code is our DFT code, but for the crystal, the spin–orbit shifts and the glass's ε∞, which are VASP's. VASP is version 6.6.1, in our patched build r9 for the channel, and its unpatched build for the permittivity. Stacks and cells of the glass are tested by their structures, with limits of our own, and those that fail are left out of the means. A stack fails if its film flew apart in the melt, if its film is polarised, if it holds a molecule of N₂, or if it partly crystallised. A cell of the glass fails for either of the last two reasons, and also counts as partly crystallised if neighbouring cations' bond-order vectors q₆ overlap by over 0.5 on average. One with a bond between two anions is also run in r²SCAN on 2×2×2 k-points, and fails unless it has a gap of at least 0.5 eV there. Any that fail several tests are counted under only one. The method's own check against measurements was made without these tests. A film counts as polarised if its ions' formal charges, such as −2 for O, add up to a dipole of over 15 e Å, or if its potential varies by over 1 eV with depth. That potential is r²SCAN's at the atoms, less the bulk glass's, averaged over each of six layers 3 Å deep, and without the part that the two surfaces share in the median of this design's films. In 1 of the 6 cells of the glass that count, the conduction edge passes over a different number of empty levels in the snapshot than at rest, so its shift with the vibrations is partly a change of level. The optical permittivity is from r²SCAN in VASP.", "check_against_measurements": {"summary": "This method failed its check, against 20 barriers for holes by photoemission on MoS₂ and WS₂ of one or more layers. A change of insulator was 1.31 eV off (root mean square), where 0.5 was allowed and predicting no change gives 1.28. The values were 1.0 eV off, and the worst, one each of TiO₂ and ZnO, 2.5 eV. Three changes of channel on silica were 0.95 eV off, against 0.57. Six conduction edges by internal photoemission were from 0.4 eV too low to 1.4 eV too high. These figures are from before hydrogen was tethered to the anions in the melt. The channel's gap, which the barrier for electrons subtracts, is unchecked, as are the density, the permittivity and the bonds.", "properties": {}}, "caveats": ["A stack has a gap if r²SCAN gives it over 0.3 eV at its one k-point. The others are averaged in, and the mean is unsound if they are the majority.", "By our own rule, a cell is partly crystallised if its cations' strongest Bragg peak is over half a perfect crystal's. Glassy ones have 0.15 to 0.4 of it, and some lie between.", "The hybrid's gaps of these glasses can miss those of real films by about 2 eV either way. Silica's is 9.9 eV against a measured 8.9 (Afanas'ev and Stesmans, 2000).", "The quick quench leaves defects in some films, such as molecules of water, or silicon with under four anions."], "caution": "Some of these results are doubtful; see the notes after them.", "against_photoemission": "This very pair wasn't compared. In the check's SiO₂ on monolayer WS₂, the barrier for holes is 0.97 eV above one group's measured value. In the check's SiO₂ on multilayer WS₂, the insulator's conduction edge over the channel's valence edge is 0.59 eV above one group's measured value, and the barrier for holes is 0.85 eV above one group's measured value. Nitrogen moves the valence edge, and this design may miss by another amount.", "percent_of_stacks_with_a_gap": 66.667, "channel_gap_ev": 2.09, "values": {"electron_barrier_ev": 2.735, "hole_barrier_ev": 1.751, "insulator_gap_ev": 6.576, "density_g_cm3": 2.412, "optical_permittivity": 2.592}, "standard_errors_of_sampling": {"electron_barrier_ev": 0.187, "hole_barrier_ev": 0.216, "insulator_gap_ev": 0.314, "density_g_cm3": 0.021, "optical_permittivity": 0.024}, "standard_deviation_between_stacks_ev": 0.201, "with_the_glass_edges_from": {"r2scan": {"electron_barrier_ev": 1.703, "hole_barrier_ev": -0.094}, "hse06": {"electron_barrier_ev": 1.977, "hole_barrier_ev": 0.566}, "dielectric_dependent_pbe0_at_rest": {"electron_barrier_ev": 2.799, "hole_barrier_ev": 1.733}}, "tests_of_the_structures": {"stacks": {"calculated": 16, "passed": 3, "polarised": 11, "holding_nitrogen_gas": 2}, "cells_of_the_glass": {"calculated": 6, "passed": 6}}, "estimate_for_four_sheets": {"how": "No such stack was calculated. Four free sheets' edges are placed by the potentials at their outermost sheet's atoms, in the monolayer's line-up. They are from a 6×6 k-mesh, which can widen the gap by about 0.1 eV.", "electron_barrier_ev": 2.77, "hole_barrier_ev": 2.132, "channel_gap_ev": 1.674}, "definitions": "The barrier for holes is the channel's valence edge less the insulator's, and that for electrons is the insulator's conduction edge less the channel's. By our own rule, the glass's valence edge passes over one filled level for every 20 anions, which in oxides usually puts it 0.2 to 0.7 eV under the highest, and with nitrogen can put it further. Its conduction edge passes over up to as many empty levels that are spread over fewer than ten atoms.", "notes_on_the_results": {"caveats": ["The barriers rest on the dipoles of the film's faces, which the potential and the assumed amount of hydrogen set, and the standard errors leave that out. The potential feels no long-range field, and nothing keeps a film unpolarised. So a stack's barriers are for the film's middle, between faces whose own can differ by up to 1 eV in the stacks that count. An insulator that is grown on a sheet may meet it quite differently, and its screening of the sheet's gap isn't included."]}, "run_times": ["r²SCAN and HSE06 on the channel in our DFT code, 2 runs (3 to 12 atoms): 22 to 28 s each on 16 vCPUs (AMD EPYC, Intel Xeon).", "melt, quench and vibrations of the glass with PET-MAD, 6 runs (118 atoms): 2,823 to 2,901 s each on 4 vCPUs (AMD EPYC).", "r²SCAN relaxation of the glass in our DFT code, 6 runs (118 atoms): 81 to 374 s each on 16 vCPUs (AMD EPYC, Intel Xeon).", "levels of the glass in our DFT code, once with HSE06 and twice with dielectric-dependent PBE0, 6 runs (118 atoms): 159 to 203 s each on 16 vCPUs (AMD EPYC).", "melt and quench of the film with PET-MAD, 16 runs (143 atoms): 2,606 to 3,207 s each on 4 vCPUs (AMD EPYC).", "relaxation of the sheet on the film with PET-MAD and D3, 16 runs (179 atoms): 209 to 434 s each on 4 vCPUs (Intel Xeon).", "r²SCAN+rVV10 relaxation of the stack in our DFT code, 16 runs (179 atoms): 82 to 171 s each on 16 vCPUs (AMD EPYC)."]}